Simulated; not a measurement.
{"formula": "K2SrUSe4", "space_group": "P2/m", "property": "magnetic ground state among collinear orders", "method": {"name": "r²SCAN+rVV10", "program": "dft", "known_error": "On compounds of Ce, Yb and the actinides in our tests, it told rightly whether a magnet has a net moment or is an antiferromagnet in 29 of 41, and gave moments to 30 of 43 that have no magnetic order. Its competing phases and elements may have used any of our builds. Put on one zero, their energies agreed within 0.13 meV per atom in nine of ten, but about one magnetic run in fifty ended in another state."}, "notes": ["The moments are spins alone, and a site's is that within a sphere whose radius is about 0.4 of its atom's shortest bond.", "A label such as Se1 counts that element's sites, in the structure's order.", "A partly filled 5f shell has several states in r²SCAN, and a calculation can end in one that is up to 0.1 eV per atom above the lowest, with another gap and another ranking of the magnetic orders.", "The moments on uranium are the spins alone, without the orbital moment, which opposes the spin and is usually as large or larger. The real moments on uranium, and their order, may be quite different, or they may vanish.", "r²SCAN puts the filled 5f levels of uranium too high and the empty ones too low, so the real gap may be much wider than r²SCAN's."], "caution": "Some of these results are doubtful; see the notes after them.", "structure": {"cell": {"a": 7.543, "b": 4.353, "c": 7.911, "beta": 108.2}, "sites": [["K", "1a", 0, 0, 0], ["K", "1e", 0.5, 0.5, 0], ["Sr", "1f", 0, 0.5, 0.5], ["U", "1g", 0.5, 0, 0.5], ["Se", "2m", 0.2641, 0, 0.7129], ["Se", "2n", 0.2804, 0.5, 0.2899]], "relaxed_in": "r²SCAN+rVV10", "starting_structure": "a calculated one from the Alexandria database"}, "values": {"magnetic_order": "ferromagnetic", "kind_of_order_is_decided_in_this_method": false, "net_moment_μB_per_formula_unit": 2.0, "magnetisation_T": 0.094, "site_moments_μB": {"U": 2.01, "Se1": -0.05, "Se2": -0.04}, "list_of_orders": [{"order": "spins opposed in none of the U–U pairs at 4.35 Å, none at 7.54 Å and all at 7.91 Å", "energy_meV_per_magnetic_atom": -0.1}, {"order": "spins opposed in none of the U–U pairs at 4.35 Å, none at 7.54 Å and half at 7.91 Å", "energy_meV_per_magnetic_atom": -0.1}, {"order": "parallel spins", "energy_meV_per_magnetic_atom": 0}, {"order": "spins opposed in none of the U–U pairs at 4.35 Å, half at 7.54 Å and all at 7.91 Å", "energy_meV_per_magnetic_atom": 0.0}, {"order": "spins opposed in all of the U–U pairs at 4.35 Å, none at 7.54 Å and all at 7.91 Å", "energy_meV_per_magnetic_atom": 11.1}]}, "ground_state": {"method": "r²SCAN+rVV10", "program": "dft", "energy_above_hull_meV_per_atom": 7}, "notes_on_the_results": {"notes": ["By their coarse meshes of k-points, the list's energies can be several meV off.", "The magnetic order is undecided, since the lowest states are too close to rank with confidence. One of them has opposed spins and no net moment, and the values are for another.", "No state is clearly lower than this one, of those found from 13 collinear starts. The list's distances and energies, per U, are from rougher runs with fewer k-points, on the structure relaxed from parallel spins. With the full k-points, and relaxed only where that promised a gain, the best other state lies 0.1 meV per U lower. That is so slight that parallel spins are shown by convention. In the rougher runs, an opposed order at +0.2 meV per U has a gap in r²SCAN+rVV10 that is 0.13 eV wider than parallel spins'. The list leaves out further states, from +0.1 up.", "Its bands and formation energy have no values with spin–orbit coupling, since the further runs for that didn't find the crystal's gap again, even without the coupling.", "The sizes of their spin moments in μB with the coupling, and in brackets without it, are: U 1.89 (2.03), net 1.91 (2.00) per formula unit."]}}